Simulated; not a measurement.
{"formula": "MnSe2", "space_group": "Pa-3", "property": "band gap", "method": {"name": "HSE06, without phonons or spin–orbit coupling", "program": "dft", "known_error": "In our tests on eight chalcogenides of divalent manganese, HSE06 missed the measured gap by 0.3 eV on average, and was about 1 eV too narrow in the one oxide."}, "notes": ["Whether the gap is direct is judged in the zone of the magnetic cell, which is twice as large as the crystal's primitive cell and folds its bands.", "The remaining notes are on the crystal's structure and ground state.", "A real form can lie above another if it is made at high pressure or temperature. DFT can also misrank two forms, as r²SCAN puts rutile above anatase, and hcp Co above bcc.", "r²SCAN can choose the wrong magnetic order, or give one to a crystal that really has none."], "caution": "The crystal's structure or ground state is in some doubt; see the notes after the results.", "values": {"band_gap_eV": 1.61, "gap_type": "indirect", "least_direct_gap_eV": 1.87}, "structure": {"cell": {"a": 6.407}, "sites": [["Mn", "4a", 0, 0, 0], ["Se", "8c", 0.3924, 0.3924, 0.3924]], "relaxed_in": "r²SCAN", "starting_structure": "a measured one from the Crystallography Open Database"}, "ground_state": {"method": "r²SCAN", "program": "dft", "energy_above_hull_meV_per_atom": 47, "band_gap_eV": 0.77, "magnetic_order": "antiferromagnetic"}, "notes_on_the_results": {"notes": ["The remaining notes are on the crystal's structure and ground state.", "The crystal lies 47 meV per atom above another structure of this formula, one from our own calculations in space group P-3m1.", "In rougher runs, whose k-points may differ, another magnetic order has nearly the lowest one's energy, and a gap in r²SCAN that is about 0.4 eV narrower.", "In its magnetic order, a distortion shifts atoms by up to 0.01 Å, which is averaged out in the structure that is given."]}, "run_times": {"this_property": ["HSE06 single point with band energies (24 atoms, 18 k-points, bands at 8 k-points, spin-polarised): 1.8 min on 32 vCPUs (AMD EPYC)."]}}